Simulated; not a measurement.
{"formula": "Na2LiPaS4", "space_group": "P2/m", "property": "Bader charges", "method": {"name": "r²SCAN, with Bader's analysis of the density", "program": "our DFT code", "known_error": "In our tests on over 100 crystals, our DFT code's and VASP's mean charges of an element differed by 0.01 e in the median, and by about 0.3 e at most, in perchlorates, where our DFT code's match a calculation with all the electrons."}, "notes": ["A Bader charge is not an oxidation state: in a salt it's usually smaller, and in an alloy it also counts how the atoms share the space.", "Our own script averages the atoms' charges, and gives any maximum of the density on a bond between two like atoms of a non-metal or metalloid to those atoms.", "The values leave out spin–orbit coupling.", "The remaining notes are on the crystal's structure and ground state.", "Few compounds of Pa have been made, so a missing competing phase is likelier than usual.", "The gap in r²SCAN is typically 20 to 30% too narrow, by our tests.", "With spin–orbit coupling a gap in r²SCAN is usually too narrow, so it needn't be nearer the real one than the gap without."], "structure": {"cell": {"a": 6.57, "b": 4.038, "c": 6.88, "beta": 107.8}, "sites": [["Na", "1a", 0, 0, 0], ["Na", "1e", 0.5, 0.5, 0], ["Li", "1f", 0, 0.5, 0.5], ["Pa", "1g", 0.5, 0, 0.5], ["S", "2m", 0.2568, 0, 0.7258], ["S", "2n", 0.262, 0.5, 0.2789]], "relaxed_in": "r²SCAN", "starting_structure": "a calculated one from the Alexandria database"}, "values": {"mean_charges_e": {"Na": 0.86, "Li": 0.91, "Pa": 2.35, "S": -1.25}, "mean_basin_volumes_Å3": {"Na": 9.3, "Li": 3.9, "Pa": 18.7, "S": 33.2}}, "ground_state": {"method": "r²SCAN", "program": "our DFT code", "energy_above_hull_meV_per_atom": 23, "magnetic_order": "none"}, "run_times": {"this_property": ["Our DFT code, r²SCAN single point with Bader charges (8 atoms, 240 k-points): 23 s on 4 vCPUs (Intel Xeon)."]}}